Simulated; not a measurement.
{"formula": "Ba5PdAu2O", "space_group": "Cmc2_1", "property": "relaxed structure and formation energy", "method": {"name": "r²SCAN", "program": "dft", "known_error": "On alloys and other crystals with few anions or none in our tests, it missed measured formation enthalpies by 0.05 eV per atom and volumes by 1.5% on average. Its competing phases and elements may have used any of our builds. Put on one zero, their energies agreed within 0.13 meV per atom in nine of ten, but about one magnetic run in fifty ended in another state."}, "notes": ["A learned potential took the relaxation's first steps, and DFT finished it. No distortion of lower symmetry was looked for, except any that an order of spins or orbitals brings, so the crystal may be unstable against one.", "The values with spin–orbit coupling rest on a further run, with no atom moved. All the others leave it out.", "The hull is built from a list of measured and predicted phases of these elements, in the same method. Most of those were relaxed by a learned potential and then loosely by DFT, which in a few left the potential's cell as it was.", "In our tests the cohesive energies of 22 transition metals missed by 0.4 eV per atom on average, and a compound carries its elements' errors in proportion.", "The states at the Fermi level are averaged over about 0.1 eV.", "A label such as Ba1 counts that element's sites, in the structure's order.", "The formation energy is relative to bcc Ba, fcc Pd (ferromagnetic in r²SCAN, unlike the real metal; the moments lower that metal by about 10 meV per Pd atom), fcc Au and O₂ molecules.", "Our list of phases has no other structure of this formula, so none was compared."], "values": {"formation_energy_eV_per_atom": -1.079, "energy_above_hull_meV_per_atom": 36, "cohesive_energy_eV_per_atom": 3.74, "band_gap_eV": 0.0, "states_at_fermi_level_per_eV_per_atom": 0.43, "unenhanced_sommerfeld_coefficient_mJ_per_K2_per_mol_of_atoms": 1.01, "density_g_per_cm3": 6.38, "volume_Å3_per_atom": 34.81, "magnetic_order": "none", "formation_energy_with_spin_orbit_eV_per_atom": -1.075, "band_gap_with_spin_orbit_eV": 0.0, "states_at_fermi_level_with_spin_orbit_per_eV_per_atom": 0.43, "dimensions_of_bonding": 3, "is_polar": true, "nearest_neighbours_Å": {"Ba–O": 2.4, "Ba–Pd": 3.11, "Ba–Au": 3.37}, "neighbours": {"Ba1": "1 O at 2.40 Å and 4 Au at 3.49 Å", "Ba2": "1 Pd at 3.12 Å and 4 Au (2 at 3.37 and 2 at 3.42 Å)", "Ba3": "1 O at 2.54 Å, 2 Pd at 3.21 Å, 3 Au (2 at 3.73 and 1 at 4.00 Å) and 3 Ba (1 at 3.92 and 2 at 3.97 Å)", "Ba4": "2 Pd at 3.11 Å (94° apart) and 3 Au (2 at 3.43 and 1 at 3.52 Å)", "Ba5": "2 O at 2.55 Å (127° apart), 1 Pd at 3.25 Å and 2 Au at 3.75 and 3.83 Å", "Pd": "6 Ba at 3.11 to 3.25 Å [octahedron, angles 76 to 107°]", "Au1 and Au2": "8 Ba at 3.37 to 4.00 Å", "O": "4 Ba (1 at 2.40, 1 at 2.54 and 2 at 2.55 Å) [OBa₄ tetrahedron, angles 103 to 127°]"}, "lowest_mixture_of_other_formulas": [{"formula": "BaAu", "space_group": "Pnma", "share_of_atoms": 0.444, "formation_energy_eV_per_atom": -0.789, "structure_is_from": "the Materials Project"}, {"formula": "Ba2Pd", "space_group": "R3m", "share_of_atoms": 0.333, "formation_energy_eV_per_atom": -0.452, "structure_is_from": "OQMD"}, {"formula": "BaO", "space_group": "Fm-3m", "share_of_atoms": 0.222, "formation_energy_eV_per_atom": -2.759, "structure_is_from": "the Materials Project"}], "energy_above_that_mixture_meV_per_atom": 36}, "structure": {"cell": {"a": 4.562, "b": 19.781, "c": 13.884}, "sites": [["Ba", "4a", 0, 0.0088, 0], ["Ba", "4a", 0, 0.1577, 0.2585], ["Ba", "4a", 0, 0.1698, 0.6227], ["Ba", "4a", 0, 0.2085, 0.933], ["Ba", "4a", 0, 0.4749, 0.2339], ["Pd", "4a", 0, 0.3144, 0.2841], ["Au", "4a", 0, 0.3697, 0.5795], ["Au", "4a", 0, 0.3862, 0.9258], ["O", "4a", 0, 0.0436, 0.6559]], "relaxed_in": "r²SCAN", "before_relaxation": {"source": "a calculated one from the Alexandria database", "space_group": "Cmc2_1", "cell": {"a": 4.592, "b": 20.026, "c": 14.223}, "sites": [["Ba", "4a", 0, 0.0085, 0], ["Ba", "4a", 0, 0.1568, 0.2545], ["Ba", "4a", 0, 0.1716, 0.6195], ["Ba", "4a", 0, 0.209, 0.9282], ["Ba", "4a", 0, 0.473, 0.2341], ["Pd", "4a", 0, 0.3126, 0.2789], ["Au", "4a", 0, 0.3697, 0.5759], ["Au", "4a", 0, 0.3866, 0.9229], ["O", "4a", 0, 0.0452, 0.6543]]}}, "notes_on_the_results": {"notes": ["No lower state came from starting with parallel spins."]}, "run_times": {"relaxation_and_ground_state": ["The learned potential PET-MAD, first guess at the structure, which DFT may not use (18 atoms): 9 s on 4 vCPUs (Intel Xeon).", "r²SCAN single point (18 atoms, 20 k-points, spin-polarised): 45 s on 4 vCPUs (AMD EPYC).", "r²SCAN single point, 4 runs (18 atoms): from 13 s (81 k-points, light settings) to 37 s (81 k-points, spin-polarised, light settings) on 16 vCPUs (AMD EPYC), summing to 1.7 min.", "r²SCAN relaxation (18 atoms, 80 k-points, 6 steps): 50 s on 16 vCPUs (AMD EPYC).", "r²SCAN single point with band energies (18 atoms, 80 k-points, bands at 99 k-points): 56 s on 16 vCPUs (AMD EPYC).", "r²SCAN single point with density of states (18 atoms, 60 k-points, 480-point k-mesh for the density of states): 42 s on 16 vCPUs (AMD EPYC).", "r²SCAN+SOC single point with density of states (18 atoms, 60 k-points, 480-point k-mesh for the density of states): 2.8 min on 16 vCPUs (AMD EPYC).", "Together these used 1.9 vCPU-hours."]}}